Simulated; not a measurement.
{"formula": "CuSbS3", "space_group": "R-3", "property": "point defect", "of": {"defect": "Si on Sb's site"}, "method": {"name": "r²SCAN+rVV10 supercell at one k-point, searched from several starting structures in PBEsol, corrected for its size, and set against HSE06's band edges", "program": "VASP 6.6.1, with our DFT code for the band edges and the permittivity, and pydefect 0.10.1 for the correction", "known_error": "Twenty-four acceptors' levels were 0.26 eV from measured ones on average, and mostly too deep; formation energies were 0.5 eV off for Schottky and Frenkel pairs, nearly all in halides, and a like calculation of neutral oxygen vacancies was 0.8 eV off."}, "notes": ["Charges from +1 to −1 were calculated, in a supercell of 60 atoms whose images lie 11.3 Å apart. There, at one mean-value k-point, away from Γ, VASP relaxed nine defect structures with PBEsol, and then, with r²SCAN+rVV10, the best at each charge that the defect held. A relaxation stops, often at its first step in the second functional, once it is predicted to gain under 4 meV more in the first or 8 meV in the second, and that gain is counted. One that runs out of steps may have up to 50 meV left. The size correction (after Kumagai and Oba) uses a static permittivity of 7.3 to 18.4 by axis, from our DFT code's perturbation theory with r²SCAN. That functional gives this crystal a direct gap of only 0.34 eV, so the permittivity is a rough one, from a coarse k-mesh that avoids the points of high symmetry.", "The remaining notes are on the crystal's structure and ground state.", "r²SCAN+rVV10 puts Cu's and Ag's filled d levels too high, so such a compound's gap is typically 0.6 to 1.1 eV too narrow, and can close."], "caution": "Some of these results are doubtful; see the notes after them.", "values": {"host_band_gap_eV": 0.87, "stable_charges": [1, -1], "further_charges_may_be_stable": true, "transition_levels": [{"charges": "+1/-1", "above_valence_band_eV": 0.15, "below_conduction_band_eV": 0.72}], "formation_energy_with_fermi_level_at_valence_band_top_eV": {"+1": 1.44, "-1": 1.75}, "formation_energy_with_fermi_level_in_mid_gap_eV": 1.32, "growth_for_these_energies": {"favours_the_defect": "most", "chemical_potentials_from_elements_at_0_K_eV": {"Si": -2.43, "Sb": -0.76}, "in_equilibrium_with": ["the phases into which the crystal would decompose, in its place", "solid CuS₂ from the Materials Project", "solid Sb₂S₃ from the Materials Project", "solid Cu₉Sb₄S₁₂ (structure by analogy)", "solid Cu₃SiS₄ from Alexandria"]}}, "structure": {"cell": {"a": 6.282, "c": 18.16}, "sites": [["Cu", "6c", 0, 0, 0.0752], ["Sb", "6c", 0, 0, 0.3345], ["S", "18f", 0.0033, 0.3522, 0.9168]], "relaxed_in": "r²SCAN+rVV10", "starting_structure": "a calculated one from the Alexandria database"}, "ground_state": {"method": "r²SCAN+rVV10", "program": "our DFT code", "energy_above_hull_meV_per_atom": 38, "magnetic_order": "none"}, "notes_on_the_results": {"notes": ["Aligned by the mean electrostatic potential, HSE06's valence-band top lies 0.46 eV below r²SCAN+rVV10's, and its conduction-band bottom 0.11 eV above r²SCAN+rVV10's, whose gap is 0.30 eV with the supercell's settings. These values leave out spin–orbit coupling, which narrows the ground state's gap by 0.02 eV. Unless it is said below, a deep level stays put while those edges move, so its depth changes by that edge's shift.", "The level (+1/−1) takes more than one electron at once, but there the charge 0 lies 0.09 eV higher by a hydrogen-like estimate, so near that a negative U isn't shown.", "At a charge of −1, it has 6 S at 2.35 Å, where Sb had 6 S at 2.54 Å. At a charge of +1, it has 6 S at 2.20 to 2.49 Å, where Sb had 6 S at 2.54 Å, and lies 0.4 Å off the site, and 2 S atoms have moved 0.8 to 0.9 Å off their sites, and two S have formed a bond of 2.11 Å.", "These energies put the crystal 38 meV per atom above its competing phases of other formulas, so it is taken as level with them, which narrows the chemical potentials' range or fixes them.", "The level (+1/−1) lies inside r²SCAN's own valence band, and would leave the gap if it moved with that edge to HSE06's. This Si has no valence electron left to give once the defect's charge is −1, so at +1 the further holes are on the host's atoms. Only the nearest neighbours are listed, so longer bonds may be left out."]}, "run_times": {"this_property": ["Our DFT code, r²SCAN single point, 2 runs (10 atoms): 8 s (4×4×4 k-mesh) and 12 s (200 k-points) on 4 vCPUs (AMD EPYC).", "Our DFT code, r²SCAN single point with band energies (10 atoms, 100 k-points, bands at 112 k-points): 9 s on 16 vCPUs (AMD EPYC).", "Our DFT code, r²SCAN single point with band energies (10 atoms, 100 k-points, bands at 13 k-points): 15 s on 4 vCPUs (AMD EPYC).", "Our DFT code, HSE06 single point with band energies (10 atoms, 81 k-points, bands at 2 k-points): 77 s on 16 vCPUs (AMD EPYC).", "Our DFT code, HSE06 single point (10 atoms, 81 k-points): 57 s on 16 vCPUs (AMD EPYC).", "Our DFT code, r²SCAN single point with band energies (10 atoms, 98 k-points, bands at 4 k-points): 6 s on 4 vCPUs (AMD EPYC).", "Our DFT code, r²SCAN DFPT permittivity and Born charges with their ground state (10 atoms, 50 k-points): 2.4 min on 16 vCPUs (AMD EPYC).", "Our DFT code, r²SCAN DFPT Γ-point phonons with their ground state (10 atoms, 50 k-points): 8.3 min on 16 vCPUs (AMD EPYC).", "pydefect, finite-size charge corrections, 8 runs: 2 to 3 s each on 4 vCPUs (AMD EPYC), summing to 17 s.", "Its runs, timed or not, include those on the perfect crystal, and any on an element, but not those behind its hull of competing phases."]}}